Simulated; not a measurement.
{"formula": "Sr2Au7Bi", "space_group": "P-4m2", "property": "optical response and colour of a metal", "method": {"name": "r²SCAN", "program": "dft", "known_error": "In our tests on 21 metals, its reflectance near 633 nm missed the measured one by 4 percentage points in the median, but by 19 to 28 in copper, TiN and AuAl₂, and in an earlier test by 38 in VN."}, "notes": ["The spectrum is that of independent particles, without local fields or spin–orbit coupling. The free electrons' damping isn't calculated, but taken as 0.1 eV. The transitions between bands are smeared by 0.1 eV, and their lifetimes, which would smooth peaks and dips, are left out.", "A reflectance is a flat surface's at normal incidence, and the colour is that of its mirror reflection in daylight. They and ε are means over polarisations. The film is free-standing and has that mean ε, and the sunlight is AM1.5G. The sphere is far smaller than the wavelength, and a value for a range is a mean over photon energy.", "r²SCAN puts the filled d bands of Au too high, so any transitions from them begin too low, in a true metal by some tenths of an eV.", "The lowest plasmon is taken as the first energy at which ε₁ rises through zero with an ε₂ under 2, or under 5 if that zero is sharp."], "structure": {"cell": {"a": 4.314, "c": 12.81}, "sites": [["Sr", "2g", 0, 0.5, 0.233], ["Au", "1a", 0, 0, 0], ["Au", "1b", 0.5, 0.5, 0], ["Au", "1c", 0.5, 0.5, 0.5], ["Au", "2g", 0, 0.5, 0.6553], ["Au", "2g", 0, 0.5, 0.8616], ["Bi", "1d", 0, 0, 0.5]], "relaxed_in": "r²SCAN", "starting_structure": "a calculated one from the Alexandria database"}, "values": {"unscreened_plasma_energy_of_free_electrons_eV": 4.19, "least_unscreened_plasma_energy_over_polarisations_eV": 3.19, "polarisation_of_plasmon_and_onset": "across c", "lowest_plasmon_eV": null, "interband_onset_eV": null, "reflectance_percent": {"450 nm": 45, "550 nm": 53, "633 nm": 63, "650 nm": 63}, "permittivity_at_633_nm": {"ε1": -8.3, "ε2": 14}, "interband_ε2": {"0.5 eV": 76, "0.75 eV": 49, "1 eV": 35, "1.25 eV": 25, "1.5 eV": 20, "2 eV": 13, "3 eV": 7.5, "5 eV": 6.1}, "plasmonic_quality_−ε1/ε2_at_633_nm": 0.61, "colour_CIELAB": {"L*": 79, "a*": 4, "b*": 10, "C*": 11}, "sunlight_absorbed_by_an_opaque_piece_percent": 37, "daylight_through_a_10_nm_film_percent": 38, "width_of_hyperbolic_range_eV": 0.0, "absorption_of_a_small_sphere_in_water_um2_per_um3": {"400 to 700 nm": 27, "700 to 1350 nm": 5.2}, "mean_interband_ε2_from_800_to_2500_nm": 38}, "ground_state": {"method": "r²SCAN", "program": "dft", "energy_above_hull_meV_per_atom": 66, "magnetic_order": "none"}, "notes_on_the_results": {"notes": ["The free electrons' plasma energy is 4.19 eV (4.6 across c and 3.2 along c). The plasmon is given for light polarised across c, where the crystal conducts best. That polarisation's ε₁ first rises through zero at 2.90 eV, but with an ε₂ of 7.9 that is too damped to count as a plasmon. That polarisation has no plasmon up to 23 eV.", "For light polarised across c, the ε₂ of the transitions between bands is already over 1 at 0.3 eV, the lowest energy that is looked at, so no onset is given.", "At 633 nm, depending on the polarisation, it reflects 61% across c and 65% along c, a contrast of 4 points.", "The absorption of a small sphere of it in water has no strong, clear peak between 0.5 and 5 eV, but rises to 73 μm² per μm³ by 5 eV. The sphere's plasmon needs ε₁ near −3.5 and a small ε₂.", "From 3.34 eV to 3.90 eV, ε₁ is negative for one polarisation and positive for another, and that is the widest of several such stretches. But to count as hyperbolic it has to be larger in size than ε₂ in both, and no such range is 0.05 eV wide. Within that stretch it comes nearest at 3.68 eV, where ε is −1.4 + 6.9i across c and 1.3 + 6.5i along c."]}, "run_times": {"this_property": ["r²SCAN single point with independent-particle optics (10 atoms, 256 k-points, 128-point k-mesh for the optics, 164 bands, k·p interpolation between the k-points): 4.5 min on 4 vCPUs (Intel Xeon)."]}}